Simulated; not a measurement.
{"formula": "Hf7TiO16", "space_group": "P1", "property": "spontaneous polarisation and its reversal", "method": {"name": "r²SCAN, by the Berry phase along a path from a relaxed non-polar structure, at 0 K", "program": "The DFT code, with our own scripts for that structure, the path, the branch and the barrier", "known_error": "In our tests on 22 ferroelectric phases, the polarisation at 0 K was typically 28% from the one measured at finite temperature and usually too high, by half or more in all five with barriers under 5 meV per atom. At worst it was 6.6 times the measured one in SrBi₂Ta₂O₉ and 3.5 times in Sn₂P₂S₆, or 1.9 and 2.3 times other published values, which we took up only after seeing those misses. No measurement tests the barrier or the field."}, "notes": ["The polarisation by this route is the change from the reference, a non-polar structure halfway to the reversed crystal, on the one branch that the Berry phase follows over 8 points of a path from there to the crystal, which are interpolated and not relaxed. It is the charge that this route carries, and one that moves other atoms, or turns whole molecules, can give another size or the opposite sign.", "A reference has to be non-polar with this model's order of the atoms, which can rule out the usual route, so the disordered alloy's barrier may be far lower. Two orders of one nitride alloy gave us 169 and 404 meV per atom.", "The components add as vectors along the cell's oblique axes, and so aren't projections.", "The reference was relaxed with its symmetry held, and is given with its own axes, origin and order of sites.", "The reference is the top of the path. Another route could be easier.", "The ideal field comes from the path's steepest slope of the energy against the polarisation, with the whole crystal turning over at once. Real crystals switch at far lower fields, by moving the walls between domains, if they don't break down first.", "The values leave out spin–orbit coupling.", "The remaining notes are on the crystal's structure and ground state.", "In a wide-gap oxide of Ti, V, Nb, Ta, Mo or W, the gap in r²SCAN is typically 0 to 15% below the measured edge of absorption, by our tests."], "caution": "Some of these results are doubtful; see the notes after them.", "structure": {"cell": {"a": 7.06, "b": 7.124, "c": 7.235, "alpha": 118.87, "beta": 119.17, "gamma": 90.49}, "sites": [["Hf", "1a", 0, 0, 0], ["Hf", "1a", 0.0075, 0.5163, 0.0634], ["Hf", "1a", 0.0269, 0.5351, 0.5632], ["Hf", "1a", 0.4781, 0.4805, 0.4979], ["Hf", "1a", 0.4913, 0.5043, 0.9958], ["Hf", "1a", 0.5164, 0.0303, 0.5565], ["Hf", "1a", 0.9709, 0.9864, 0.4948], ["Ti", "1a", 0.5167, 0.0335, 0.071], ["O", "1a", 0.0901, 0.3517, 0.2545], ["O", "1a", 0.1578, 0.5201, 0.8902], ["O", "1a", 0.1704, 0.915, 0.8098], ["O", "1a", 0.2937, 0.1664, 0.6597], ["O", "1a", 0.3516, 0.706, 0.3921], ["O", "1a", 0.3646, 0.1249, 0.3001], ["O", "1a", 0.3793, 0.6273, 0.7487], ["O", "1a", 0.4819, 0.3355, 0.1593], ["O", "1a", 0.5891, 0.8594, 0.2433], ["O", "1a", 0.6491, 0.0246, 0.9026], ["O", "1a", 0.6568, 0.4096, 0.7998], ["O", "1a", 0.8001, 0.6686, 0.6678], ["O", "1a", 0.8363, 0.2129, 0.3938], ["O", "1a", 0.8638, 0.6293, 0.3029], ["O", "1a", 0.8755, 0.1294, 0.7555], ["O", "1a", 0.9851, 0.8443, 0.1669]], "relaxed_in": "r²SCAN", "starting_structure": "an ordered model of a disordered alloy, made by putting other elements into a structure from the Materials Project or the Crystallography Open Database and relaxing it with the learned potential PET-OMat"}, "values": {"spontaneous_polarisation_μC_per_cm2": null, "switching_barrier_upper_bound_meV_per_atom": 82.9, "polar_well_depth_upper_bound_meV_per_atom": 13.2, "ideal_switching_field_upper_bound_MV_per_cm": 84.3, "polarisation_by_this_route_μC_per_cm2": 49.3, "its_components_along_the_axes_μC_per_cm2": {"a": 41.1, "b": -27.4, "c": 2.4}, "quanta_between_branches_μC_per_cm2": {"a": 42.9, "b": 43.3, "c": 44.0}, "shifts_along_the_polarisation_Å": {"Hf1": 0.32, "Hf2": 0.25, "Hf3": 0.29, "Hf4": 0.28, "Hf5": 0.25, "Hf6": 0.25, "Hf7": 0.21, "Ti": 0.23, "O1": 0.21, "O2": -0.19, "O3": 0.35, "O4": -0.28, "O5": -0.25, "O6": 0.2, "O7": 0.35, "O8": -0.3, "O9": 0.2, "O10": -0.24, "O11": 0.33, "O12": -0.24, "O13": -0.34, "O14": 0.21, "O15": 0.3, "O16": -0.3}, "reference_band_gap_eV": 2.21, "reference_energy_above_the_crystal_meV_per_atom": 82.9, "reference_structure": {"space_group": "Fm-3m", "cell": {"a": 10.058}, "sites": [["Hf", "4a", 0, 0, 0], ["Hf", "24d", 0, 0.25, 0.25], ["Ti", "4b", 0.5, 0.5, 0.5], ["O", "32f", 0.1255, 0.1255, 0.1255], ["O", "32f", 0.3774, 0.3774, 0.3774]]}}, "ground_state": {"method": "r²SCAN", "program": "dft", "energy_above_hull_meV_per_atom": 38, "magnetic_order": "none"}, "notes_on_the_results": {"notes": ["The polarisation is given as this route's and not as the crystal's, since another route gives a different one, and might be the easier if the paths were relaxed.", "The shifts of the crystal's sites run from the reference to the crystal, and are measured from the mean of the O atoms. The largest shift in any direction is 0.82 Å, of O.", "The path has a gap at every point that was calculated.", "Another reference, in space group R-3, lies 129 meV per atom above the crystal. Its unrelaxed path's barrier is 183 meV per atom. By that route the polarisation would be 196 μC/cm² along [−0.9 1 0.02], since other atoms end in other places, and so more or less charge is carried across the crystal.", "Another reference, in space group Fmmm, lies 13.2 meV per atom above the crystal. Its unrelaxed path's barrier is 294 meV per atom. By that route the polarisation would be 135 μC/cm² along [−0.26 −0.67 −1], since other atoms end in other places, and so more or less charge is carried across the crystal.", "Another reference, in space group Fmmm, lies 13.2 meV per atom above the crystal, so the polar well is at most that deep. Its unrelaxed path's barrier is 298 meV per atom. By that route the polarisation would be 138 μC/cm² along [0.73 0.34 1], since other atoms end in other places, and so more or less charge is carried across the crystal.", "The search went on to far references, which take a large shear, or a shift of over 1.2 Å for some atom or 0.56 Å as a root mean square. Their paths' values are printed only for comparison, since a real crystal may well not switch by so long a route.", "A far one, in space group C2/m, lies 146 meV per atom above the crystal. Its unrelaxed path's barrier is 488 meV per atom, and it carries 144 μC/cm²."]}, "run_times": {"this_property": ["r²SCAN relaxation, 14 runs (24 atoms): from 7 s (32 k-points, 4 steps) to 38 s (48 k-points, 15 steps) on 16 vCPUs (AMD EPYC), summing to 4.8 min.", "r²SCAN single point (24 atoms, 6×6×6 k-mesh): 19 s on 4 vCPUs (AMD EPYC).", "r²SCAN single point, 2 runs (24 atoms): 9 s (5×5×5 k-mesh) and 11 s (160 k-points) on 16 vCPUs (AMD EPYC).", "r²SCAN single point with band energies, 6 runs (24 atoms): from 8 s (36 k-points, bands at 7 k-points) to 27 s (36 k-points, bands at 154 k-points) on 16 vCPUs (AMD EPYC), summing to 85 s.", "r²SCAN single point with band energies, 4 runs (24 atoms): from 10 s (4×4×4 k-mesh, bands at 20 k-points) to 20 s (32 k-points, bands at 16 k-points) on 4 vCPUs (AMD EPYC), summing to 54 s.", "r²SCAN single point with Berry-phase polarisation, 4 runs (24 atoms, 4×4×4 k-mesh): 45 to 95 s each on 4 vCPUs (AMD EPYC), summing to 4.6 min.", "r²SCAN single point with Berry-phase polarisation, 52 runs (24 atoms, 4×4×4 k-mesh): 48 to 83 s each on 16 vCPUs (AMD EPYC), summing to 59 min.", "The learned potential PET-OMat, screening of polarisation-switching paths (24 atoms, 2 paths): 24 s on 4 vCPUs (Intel Xeon).", "Together these used 18 vCPU-hours."]}}